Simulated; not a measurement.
{"formula": "Sc6Cu5Al", "space_group": "Cmmm", "property": "relaxed structure and formation energy", "method": {"name": "r²SCAN", "program": "dft", "known_error": "On alloys and other crystals with few anions or none in our tests, it missed measured formation enthalpies by 0.05 eV per atom and volumes by 1.5% on average. Its competing phases and elements may have used any of our builds. Put on one zero, their energies agreed within 0.13 meV per atom in nine of ten, but about one magnetic run in fifty ended in another state."}, "notes": ["A learned potential took the relaxation's first steps, and DFT finished it. No distortion of lower symmetry was looked for, except any that an order of spins or orbitals brings, so the crystal may be unstable against one.", "The hull is built from a list of measured and predicted phases of these elements, in the same method. Most of those were relaxed by a learned potential and then loosely by DFT, which in a few left the potential's cell as it was.", "In our tests the cohesive energies of 22 transition metals missed by 0.4 eV per atom on average, and a compound carries its elements' errors in proportion.", "The states at the Fermi level are averaged over about 0.1 eV.", "A label such as Sc1 counts that element's sites, in the structure's order.", "The formation energy is relative to hcp Sc (ferromagnetic in r²SCAN, unlike the real metal; the moments lower that metal by about 40 meV per Sc atom), fcc Cu and fcc Al.", "Our list of phases has no other structure of this formula, so none was compared."], "values": {"formation_energy_eV_per_atom": -0.3, "energy_above_hull_meV_per_atom": 10, "cohesive_energy_eV_per_atom": 4.24, "band_gap_eV": 0.0, "states_at_fermi_level_per_eV_per_atom": 0.65, "unenhanced_sommerfeld_coefficient_mJ_per_K2_per_mol_of_atoms": 1.53, "density_g_per_cm3": 4.88, "volume_Å3_per_atom": 17.42, "magnetic_order": "none", "dimensions_of_bonding": 3, "is_polar": false, "nearest_neighbours_Å": {"Sc–Cu": 2.74, "Sc–Al": 2.87}, "neighbours": {"Sc1": "6 Cu (2 at 2.74, 2 at 2.77 and 2 at 2.80 Å), 2 Al at 2.87 Å and 6 Sc (1 at 3.12, 4 at 3.30 and 1 at 3.45 Å)", "Sc2": "7 Cu at 2.77 to 2.95 Å, 1 Al at 2.89 Å and 6 Sc at 3.18 to 3.32 Å", "Cu1": "8 Sc (4 at 2.77 and 4 at 2.87 Å), 4 Cu at 3.27 Å and 2 Al at 3.29 Å", "Cu2": "8 Sc (2 at 2.77, 2 at 2.80 and 4 at 2.81 Å) and 6 Cu (2 at 3.23, 2 at 3.27 and 2 at 3.29 Å)", "Cu3": "8 Sc (2 at 2.74, 4 at 2.84 and 2 at 2.95 Å), 2 Al at 3.13 Å and 2 Cu at 3.29 Å", "Al": "8 Sc (4 at 2.87 and 4 at 2.89 Å) and 6 Cu (4 at 3.13 and 2 at 3.29 Å)"}, "lowest_mixture_of_other_formulas": [{"formula": "ScCu", "space_group": "Pm-3m", "share_of_atoms": 0.75, "formation_energy_eV_per_atom": -0.27, "structure_is_from": "the Materials Project"}, {"formula": "Sc2Al", "space_group": "P6_3/mmc", "share_of_atoms": 0.125, "formation_energy_eV_per_atom": -0.376, "structure_is_from": "the Materials Project"}, {"formula": "ScCuAl", "space_group": "P-62m", "share_of_atoms": 0.125, "formation_energy_eV_per_atom": -0.493, "structure_is_by_analogy": true}], "energy_above_that_mixture_meV_per_atom": 10}, "structure": {"cell": {"a": 4.588, "b": 13.866, "c": 6.57}, "sites": [["Sc", "4k", 0, 0, 0.2375], ["Sc", "8n", 0, 0.3294, 0.2475], ["Cu", "2b", 0.5, 0, 0], ["Cu", "4i", 0, 0.1679, 0], ["Cu", "4j", 0, 0.1532, 0.5], ["Al", "2c", 0.5, 0, 0.5]], "relaxed_in": "r²SCAN", "before_relaxation": {"source": "a calculated one from the Alexandria database", "space_group": "Cmmm", "cell": {"a": 4.61, "b": 13.919, "c": 6.632}, "sites": [["Sc", "4k", 0, 0, 0.2381], ["Sc", "8n", 0, 0.3303, 0.2476], ["Cu", "2b", 0.5, 0, 0], ["Cu", "4i", 0, 0.1686, 0], ["Cu", "4j", 0, 0.1534, 0.5], ["Al", "2c", 0.5, 0, 0.5]]}}, "notes_on_the_results": {"notes": ["The relaxed crystal is itself among the listed phases, one from Alexandria.", "No lower state came from starting with parallel or opposed spins."]}, "run_times": {"relaxation_and_ground_state": ["The learned potential PET-MAD, first guess at the structure, which DFT may not use (12 atoms): 12 s on 4 vCPUs (AMD EPYC).", "r²SCAN single point, 8 runs (12 atoms): from 9 s (48 k-points, spin-polarised) to 37 s (160 k-points, spin-polarised, light settings) on 4 vCPUs (AMD EPYC), summing to 2.5 min.", "r²SCAN single point, 4 runs: from 10 s (12 atoms, 432 k-points) to 22 s (24 atoms, 80 k-points, spin-polarised, light settings) on 16 vCPUs, summing to 65 s.", "r²SCAN relaxation, 2 runs (12 atoms): 12 s (200 k-points, 5 steps) and 15 s (432 k-points, 4 steps) on 16 vCPUs (AMD EPYC).", "r²SCAN single point with band energies (12 atoms, 192 k-points, bands at 188 k-points): 12 s on 16 vCPUs (AMD EPYC).", "Together these used 39 vCPU-minutes."]}}